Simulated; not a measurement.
{"formula": "La2Al2Si", "space_group": "Cmcm", "property": "orbital make-up of the electronic states", "method": {"name": "r²SCAN, with Löwdin's projections of the states", "program": "our DFT code", "known_error": "In our tests on 61 crystals, our DFT code and VASP agreed within 0.05 eV on a centre and 1 point on a share nine times in ten, but another choice of orbitals often changes a share by 10 to 60% of itself, and typically moves a centre by 0.1 eV, or by 0.3 for an early metal's d and 0.7 for a metal's p."}, "notes": ["Our DFT code projects the states on free atoms' orbitals, made orthogonal by Löwdin's method, and our own script averages over energy, so counts and shares are approximate.", "A shell's centre is the mean energy of the middle 80% of its filled states, over all its element's atoms, and its marks are the means around their 10% and 90% points. Its count includes its share of the bonds, so a formally empty shell has one too.", "Energies are from the Fermi level, and states are counted down to −12 eV, or −17 for La 5d, Al 3p and Si 3p. A shell may have gaps between its marks, so its centre is a mean and needn't be a level. Weight in a distant band can pull a mark far out, and the centre too.", "Densities of states are of both spins, and are converged to about 5%, except beside narrow peaks and in dips. Those at the Fermi level are averaged over about 0.1 eV, so beside a steep edge they take in its tail.", "The rest of the states lies in shells that aren't named, such as most elements' outer s, or in no orbital, as between the atoms. Most metals' empty p shells aren't projected on, so their neighbours' counts and shares take in part of that weight.", "The d shell of La is wide enough to take in part of the neighbours' states, so its weight in the filled states and at the Fermi level can be too high.", "The f shell of La is empty in the free atom, so its count is mixed in from other states, and its weight in the filled states and at the Fermi level depends much on the projection.", "The remaining notes are on the crystal's structure and ground state.", "r²SCAN can give a metal moments that are too large, or that the real one lacks, and can choose the wrong order."], "caution": "The crystal's structure or ground state is in some doubt; see the notes after the results.", "structure": {"cell": {"a": 4.138, "b": 27.021, "c": 4.576}, "sites": [["La", "4c", 0, 0.0754, 0.25], ["La", "4c", 0, 0.7055, 0.25], ["Al", "4c", 0, 0.3805, 0.25], ["Al", "4c", 0, 0.4764, 0.25], ["Si", "4c", 0, 0.8276, 0.25]], "relaxed_in": "r²SCAN", "starting_structure": "a calculated one, made by putting other elements into a structure from the Materials Project or the Crystallography Open Database and relaxing it with the learned potential PET-OMat"}, "values": {"filled_shells": {"La 5d": {"electrons_per_atom": 2.2, "centre_eV": -1.66, "lower_mark_eV": -5.7, "upper_mark_eV": -0.3}, "La 4f": {"electrons_per_atom": 0.1, "centre_eV": -1.48, "lower_mark_eV": -4.3, "upper_mark_eV": -0.2}, "Al 3p": {"electrons_per_atom": 2.2, "centre_eV": -2.37, "lower_mark_eV": -7.0, "upper_mark_eV": -0.5}, "Si 3p": {"electrons_per_atom": 3.0, "centre_eV": -2.23, "lower_mark_eV": -4.6, "upper_mark_eV": -1.0}}, "states_at_the_fermi_level_per_eV_per_atom": 0.4, "mean_states_per_eV_per_atom_in_ranges_from_the_fermi_level": {"−1.5 to 0 eV": 0.66, "−0.3 to 0 eV": 0.55, "0 to 0.3 eV": 0.44, "0 to 1.5 eV": 0.54}, "shares_at_the_fermi_level_percent": {"La 5d": 63, "Al 3p": 21, "La 4f": 5, "Si 3p": 5, "the rest": 6}, "states_at_the_fermi_level_per_eV_per_atom_of_its_element": {"La 5d": 0.62, "La 4f": 0.051, "Al 3p": 0.21, "Si 3p": 0.095}}, "ground_state": {"method": "r²SCAN", "program": "our DFT code", "energy_above_hull_meV_per_atom": 3, "magnetic_order": "ferromagnetic", "kind_of_order_is_decided_in_this_method": false}, "notes_on_the_results": {"notes": ["Within 1.5 eV of the Fermi level the density of states, per eV and atom and averaged over about 0.1 eV, is highest (1.08) at the upper end of that range. Within 1.5 eV of the Fermi level it is lowest (0.37) at +0.90 eV.", "The remaining notes are on the crystal's structure and ground state.", "The magnetic order is undecided, since the lowest states are too close to rank with confidence."]}, "run_times": {"this_property": ["Our DFT code, r²SCAN single point with density of states (10 atoms, 648 k-points, 3,584-point k-mesh for the density of states, spin-polarised): 1.9 min on 16 vCPUs (AMD EPYC)."]}}